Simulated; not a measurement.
{"fragment": "RuO(dmpd)", "formula": "RuC7H11O", "abbreviations": {"dmpd": "2,4-dimethylpentadienyl, C7H11"}, "face": "Ru(10-15)", "about": "Part of a network of reactions for the thermal atomic layer deposition of Ru on itself. The slab was cut from the crystal at rev-vdW-DF2's lattice (a = 2.711, c = 4.276 Å), and is 7.2 Å thick, with its lowest 50% of atoms held. It has narrow (0001) terraces, between steps of both close-packed sorts. In rev-vdW-DF2's tests of this slab with Cl, CO and an adatom, a finer k-mesh than the energies' moved an energy of adsorption by up to 0.01 eV (0.6%), a wider cell (where the site was the same) by 0.01 eV (0.6%), and more held layers by 0.13 eV (7.0%), where the percentages are of those energies' mean size.", "method": "Plane-wave PAW DFT. rev-vdW-DF2 made the structures and vibrations, from starts that learned potentials proposed, and r²SCAN+rVV10, optB88-vdW and RPBE are single points on those structures. optB88-vdW is close kin to rev-vdW-DF2, so their agreement shows little, and RPBE has no dispersion, so it binds large fragments too weakly. A star marks what is adsorbed. Each fragment is alone in its cell on a clean face, where a film that grows is crowded and rough. Energies are electronic, with no zero-point energy unless they say so. The slab is Ru80, with its lowest 40 atoms held, in a cell of 1.35 nm² by 25 Å, with a dipole correction. Its k-mesh is 2×2 shifted for structures and 3×3 for energies, which are extrapolated from a Gaussian smearing of 0.2 eV. Each energy had a search for lower electronic states. rev-vdW-DF2's also tested for a magnet, and the other methods have spin only where it found one. Free molecules and solids were relaxed in rev-vdW-DF2 too, in cells and meshes of their own, and each method has one cutoff for them and the slab. Atoms count as bonded within 1.22 times the sum of their covalent radii plus 0.1 Å, and hollows of different stacking aren't told apart. Wavenumbers are with the slab held still, so by the reduced mass the stretch of a bond to one of its atoms is too low, by up to about half where that atom is much the lighter.", "search": "The learned potential PET-MAD relaxed 112 starts, which were made by docking it at random sites. It then tried 96 changes to the lowest. Another learned potential relaxed 144 more starts. DFT relaxed 5 of the proposed structures.", "known_errors": ["Against 9 binding energies of H, O and small molecules on Ru, Rh and Ir, derived from measurements, the mean absolute error was 0.33 eV (29% of the mean size) in rev-vdW-DF2, 0.49 (43%) in r²SCAN+rVV10, 0.33 (29%) in optB88-vdW and 0.29 (25%) in RPBE. In rev-vdW-DF2, all of them were too strong. RPBE's error is mostly that of NH₃ and two alkanes, which it binds too weakly or not at all. In rev-vdW-DF2, 7 differences between them of over 0.2 eV (0.61 on average) were 25% off, and 100% had the right sign. So rev-vdW-DF2 missed our pass mark (0.2 eV and 25%, with differences under 50% off and 85% right in sign). Trends between faces are barely tested. No measured case had a halogen, a precursor or a large ligand, or was on Mo or a compound.", "In all 26 whole reactions that were checked against tabulated enthalpies (of metal halides, carbonyls and RuO₄), all four methods put the way from the gaseous precursor to the film too far uphill, by a mean 1.6 to 1.9 eV a molecule (47% to 57% of the mean size). Their spread doesn't show this error, and how it's shared among the steps is unknown.", "A random 75 early fragments were searched again, about three times as hard and from another seed. In rev-vdW-DF2 that found a state over 0.1 eV lower (3% of a mean formation energy) in 6 of them, by at most 0.8 eV. The larger ones among them had had about 50 to 65 starts on PET-MAD, where later ones have 112."], "first_starts_that_became_something_else_on_PET-MAD": {"Ru(dmpd)* + O*": 8, "RuO(CH3C(CH)CHC(CH2)CH3)* + H*": 2, "RuO(CH3C(CH)CHC(CH)CH3)* + 2 H*": 1, "RuO(CH3C(CH2)CC(CH2)CH3)* + H*": 1}, "formation_energy_eV": {"reaction": "Ru(solid) + 7 CH4(g) + H2O(g) → RuO(dmpd)* + 9.5 H2(g)", "rev-vdW-DF2": 3.66, "r²SCAN+rVV10": 4.07, "optB88-vdW": 3.57, "RPBE": 6.58, "range": "3.01 eV, 67% of their mean size (0.50 eV without RPBE)", "signs": "agree"}, "in_rev-vdW-DF2": {"bonded": "Ru to 5 Ru; C to 2 Ru; C to 1 Ru (×2); O to 2 Ru", "bonds_to_the_slab_Å": {"Ru1–Ru(s)": [2.43, 2.51, 2.69, 2.96, 2.98], "C2–Ru(s)": [2.29, 2.39], "C5–Ru(s)": [2.12], "C10–Ru(s)": [2.24], "O20–Ru(s)": [1.98, 1.99]}, "own_bonds_Å": {"C2–C5": 1.46, "C5–C6": 1.51, "C5–C10": 1.45, "Ru1–C12": 2.26, "C10–C12": 1.49, "Ru1–C13": 2.15, "C12–C13": 1.42, "C12–C16": 1.52, "Ru1–O20": 2.04}, "bader_charge_e": -0.89, "bader_charges_e": {"Ru1": 0.41, "C2": -0.24, "C5": -0.07, "C6": 0.03, "C10": -0.14, "C12": -0.06, "C13": -0.14, "C16": 0.02, "O20": -0.89}, "work_function_eV": {"clean": 4.87, "with_it": 4.37}, "d_band_centre_of_the_bonded_atoms_when_clean_eV": -1.44, "largest_move_of_a_slab_atom_Å": 0.13, "wavenumbers_cm-1": "53 82 90 112 134 162 180 193 221 229 232 280 298 322 364 370 375 390 438 461 468 525 562 634 686 759 827 848 863 889 929 974 991 1000 1010 1043 1155 1211 1296 1331 1351 1353 1363 1400 1417 1422 1424 1431 1459 2816 2903 2907 2939 2961 2972 2998 3015 3017 3031 3121", "poses_and_their_eV_above_it_on_the_structures_mesh": [["Ru to 5 Ru; C to 2 Ru; C to 1 Ru (×2); O to 2 Ru", 0.0], ["Ru to 5 Ru; C to 1 Ru (×3); O to 2 Ru", 0.23], ["Ru to 5 Ru; C to 1 Ru (×2); H to 1 Ru; O to 2 Ru", 0.34], ["Ru to 5 Ru; C to 1 Ru (×4); H to 1 Ru; O to 1 Ru", 0.39]], "structure_Å": "Ru1 0.00 0.00 0.77; C2 -3.55 -1.84 1.77; H3 -4.44 -2.48 1.92; H4 -2.64 -2.25 2.23; C5 -3.85 -0.43 1.99; C6 -5.27 -0.05 2.36; H7 -6.00 -0.70 1.86; H8 -5.40 -0.17 3.45; H9 -5.50 0.99 2.09; C10 -2.85 0.62 1.98; H11 -3.31 1.62 2.13; C12 -1.42 0.64 2.40; C13 -0.64 -0.49 2.77; H14 0.20 -0.32 3.45; H15 -1.04 -1.50 2.79; C16 -0.97 2.01 2.88; H17 0.12 2.04 3.04; H18 -1.47 2.24 3.84; H19 -1.23 2.80 2.16; O20 1.94 0.21 1.34; Ru(s) 1.09 0.14 -1.69; Ru(s) -1.32 1.36 -0.88; Ru(s) -0.97 -1.54 -0.84; Ru(s) 2.34 1.69 0.08; Ru(s) 2.67 -1.13 0.08; Ru(s) -2.95 -3.02 -0.10; Ru(s) -3.21 -0.30 -0.03"}, "run_times": ["a search for a fragment's poses with the learned potential PET-MAD (100 atoms): 1,047 s on 16 vCPUs (Intel Xeon).", "relaxations with a learned potential, and not DFT (100 atoms): 50 s on one shared H100.", "rev-vdW-DF2 relaxation of a slab, 6 runs (80 to 100 atoms): 45 to 921 s each on 16 vCPUs (AMD EPYC, Intel Xeon).", "rev-vdW-DF2 single point on a slab, with a search for lower electronic states, 3 runs (80 to 100 atoms): 31 to 549 s each on 16 vCPUs (AMD EPYC).", "r²SCAN+rVV10 single point on a slab, with a search for lower electronic states, 2 runs (80 to 100 atoms): 170 to 236 s each on 16 vCPUs (AMD EPYC).", "optB88-vdW single point on a slab, with a search for lower electronic states, 2 runs (80 to 100 atoms): 45 to 248 s each on 16 vCPUs (AMD EPYC, Intel Xeon).", "RPBE single point on a slab, with a search for lower electronic states, 2 runs (80 to 100 atoms): 39 to 178 s each on 16 vCPUs (AMD EPYC, Intel Xeon).", "rev-vdW-DF2 force constants of an adsorbate by finite differences in the DFT code, 4 runs (100 atoms): 691 to 2,643 s each on 16 vCPUs (AMD EPYC, Intel Xeon)."]}